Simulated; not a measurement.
{"formula": "CsLaP4O12", "space_group": "P2_1", "property": "elastic stiffness", "method": {"name": "r²SCAN, from the stresses under strains of about 1% with the atoms relaxed, at 0 K", "program": "dft", "known_error": "In our tests of r²SCAN on semiconductors and insulators without moments, the bulk modulus was typically 6% from the measured one (167 crystals), and the shear modulus 4%, mostly too high (57)."}, "notes": ["The constants are the independent ones, in Voigt's notation, with x along a and y in the plane of a and b.", "The first three moduli are a polycrystal's, as Hill's means of Reuss's and Voigt's bounds, and they give the sound speeds and the Debye temperature. The hydrostatic bulk modulus is a single crystal's, in the limit of zero pressure. The minimum conductivity is Cahill's estimate of what vibrations alone would carry in the same solid fully disordered, at high temperature, and isn't the crystal's.", "An elastically stable crystal can still have unstable vibrations.", "The remaining notes are on the crystal's structure and ground state.", "The gap in r²SCAN is typically 20 to 30% too narrow, by our tests."], "structure": {"cell": {"a": 7.262, "b": 9.34, "c": 8.883, "beta": 99.41}, "sites": [["Cs", "2a", 0.173, 0.0025, 0.1777], ["La", "2a", 0.2968, 0.837, 0.6973], ["P", "2a", 0.1479, 0.4621, 0.5441], ["P", "2a", 0.1956, 0.41, 0.2278], ["P", "2a", 0.4158, 0.6111, 0.072], ["P", "2a", 0.4392, 0.2299, 0.6267], ["O", "2a", 0.0038, 0.8674, 0.8161], ["O", "2a", 0.0355, 0.8883, 0.4897], ["O", "2a", 0.1591, 0.5979, 0.6316], ["O", "2a", 0.2281, 0.4917, 0.3893], ["O", "2a", 0.2291, 0.5382, 0.1157], ["O", "2a", 0.2926, 0.3546, 0.6406], ["O", "2a", 0.3445, 0.2999, 0.2312], ["O", "2a", 0.3458, 0.0893, 0.5931], ["O", "2a", 0.3557, 0.6826, 0.924], ["O", "2a", 0.424, 0.783, 0.4676], ["O", "2a", 0.427, 0.0068, 0.9102], ["O", "2a", 0.4559, 0.7346, 0.1984]], "relaxed_in": "r²SCAN", "starting_structure": "a measured one from the Crystallography Open Database"}, "values": {"bulk_modulus_GPa": 45.6, "shear_modulus_GPa": 24.6, "young_modulus_GPa": 62.6, "poisson_ratio": 0.27, "elastically_stable": true, "elastic_constants_GPa": {"C11": 88.4, "C12": 32.1, "C13": 25.3, "C22": 79.3, "C23": 30.6, "C33": 70.3, "C44": 30.5, "C55": 21.4, "C66": 24.3, "C15": 2.6, "C25": 7.5, "C35": -0.7, "C46": 4.3}, "density_g_per_cm3": 3.28, "hydrostatic_bulk_modulus_GPa": 45.1, "bulk_modulus_bounds_GPa": [45.1, 46.0], "shear_modulus_bounds_GPa": [24.1, 25.2], "universal_anisotropy_index": 0.27, "bulk_over_shear_modulus": 1.85, "young_moduli_along_x_y_z_GPa": [72.5, 58.0, 55.7], "linear_compressibilities_along_x_y_z_per_TPa": [6.35, 6.87, 8.92], "longitudinal_sound_speed_km_per_s": 4.89, "transverse_sound_speed_km_per_s": 2.74, "mean_sound_speed_km_per_s": 3.05, "debye_temperature_K": 357, "minimum_lattice_thermal_conductivity_W_per_m_K": 0.89}, "ground_state": {"method": "r²SCAN", "program": "dft", "energy_above_hull_meV_per_atom": 0, "magnetic_order": "none"}, "run_times": {"this_property": ["r²SCAN relaxation in a fixed cell for the elastic constants, 9 runs (36 atoms, 36 k-points): from 20 s (1 step) to 1.7 min (8 steps) on 16 vCPUs, summing to 12 min."]}}